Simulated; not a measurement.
{"formula": "Y6PdBr10", "space_group": "P-1", "property": "relaxed structure and formation energy", "method": {"name": "r²SCAN+rVV10", "program": "dft", "known_error": "On compounds with a large volume per atom in our tests, it missed measured formation enthalpies by 0.06 eV per atom and volumes by 1.7% on average. Its competing phases and elements may have used any of our builds. Put on one zero, their energies agreed within 0.13 meV per atom in nine of ten, but about one magnetic run in fifty ended in another state."}, "notes": ["A learned potential took the relaxation's first steps, and DFT finished it. No distortion of lower symmetry was looked for, except any that an order of spins or orbitals brings, so the crystal may be unstable against one.", "The hull is built from a list of measured and predicted phases of these elements, in the same method. Most of those were relaxed by a learned potential and then loosely by DFT, which in a few left the potential's cell as it was.", "In our tests the cohesive energies of 22 transition metals missed by 0.4 eV per atom on average, and a compound carries its elements' errors in proportion.", "A label such as Y1 counts that element's sites, in the structure's order.", "Our list of phases has no other structure of this formula, so none was compared."], "caution": "Some of these results are doubtful; see the notes after them.", "structure": {"cell": {"a": 7.213, "b": 9.058, "c": 9.062, "alpha": 108.76, "beta": 97.17, "gamma": 106.13}, "sites": [["Y", "2i", 0.0227, 0.6912, 0.9009], ["Y", "2i", 0.1254, 0.0423, 0.7455], ["Y", "2i", 0.3742, 0.1437, 0.1847], ["Pd", "1a", 0, 0, 0], ["Br", "2i", 0.0898, 0.371, 0.8206], ["Br", "2i", 0.2016, 0.7288, 0.637], ["Br", "2i", 0.2673, 0.084, 0.4645], ["Br", "2i", 0.373, 0.4702, 0.2781], ["Br", "2i", 0.4479, 0.8182, 0.0881]], "relaxed_in": "r²SCAN+rVV10", "before_relaxation": {"source": "a calculated one from the Materials Project", "space_group": "P-1", "cell": {"a": 7.291, "b": 9.134, "c": 9.161, "alpha": 108.14, "beta": 96.95, "gamma": 105.48}, "sites": [["Y", "2i", 0.0288, 0.696, 0.9039], ["Y", "2i", 0.1268, 0.0458, 0.7488], ["Y", "2i", 0.3666, 0.139, 0.182], ["Pd", "1a", 0, 0, 0], ["Br", "2i", 0.0878, 0.3722, 0.8232], ["Br", "2i", 0.2133, 0.7384, 0.646], ["Br", "2i", 0.2576, 0.0849, 0.4622], ["Br", "2i", 0.3583, 0.46, 0.2749], ["Br", "2i", 0.4509, 0.8191, 0.0868]]}}, "values": {"formation_energy_eV_per_atom": -1.806, "energy_above_hull_meV_per_atom": 14, "cohesive_energy_eV_per_atom": 4.47, "band_gap_eV": 0.44, "gap_is_direct": false, "least_direct_gap_eV": 0.55, "density_g_per_cm3": 4.57, "volume_Å3_per_atom": 30.79, "magnetic_order": "none", "dimensions_of_bonding": 3, "is_polar": false, "nearest_neighbours_Å": {"Y–Pd": 2.68, "Y–Br": 2.81}, "neighbours": {"Y1": "1 Pd at 2.71 Å, 5 Br at 2.81 to 3.02 Å and 1 Y at 3.69 Å", "Y2": "1 Pd at 2.68 Å and 5 Br at 2.90 to 2.97 Å", "Y3": "1 Pd at 2.70 Å, 5 Br at 2.81 to 3.01 Å and 3 Y (1 at 3.69, 1 at 3.76 and 1 at 3.85 Å)", "Pd": "6 Y (2 at 2.68, 2 at 2.70 and 2 at 2.71 Å) [octahedron, angles 86 to 94°]", "Br1, Br2 and Br3": "3 Y at 2.90 to 2.98 Å", "Br4": "2 Y at 2.81 Å (82° apart)", "Br5": "4 Y at 2.97 to 3.02 Å"}, "lowest_mixture_of_other_formulas": [{"formula": "YBr2", "space_group": "P6_3/mmc", "share_of_atoms": 0.882, "formation_energy_eV_per_atom": -1.941, "structure_is_by_analogy": true}, {"formula": "YPd", "space_group": "Cmcm", "share_of_atoms": 0.118, "formation_energy_eV_per_atom": -0.905, "structure_is_from": "the Materials Project"}], "energy_above_that_mixture_meV_per_atom": 14}, "notes_on_the_results": {"notes": ["With a gap as narrow as this crystal's, r²SCAN+rVV10 can put the wrong valley lowest, as it does in Ge.", "Through its 5 Br, Y1 shares edges with 2 Y, and corners with 6 Y (Y–Br–Y 81 to 175°). Through its 5 Br, Y2 shares edges with 2 Y, and corners with 7 Y (Y–Br–Y 81 to 175°). Through its 5 Br, Y3 shares edges with 3 Y, and corners with 5 Y (Y–Br–Y 81 to 174°). That count leaves out Pd.", "The formation energy is relative to hcp Y (ferromagnetic in r²SCAN+rVV10, unlike the real metal; the moments lower that metal by about 40 meV per Y atom), fcc Pd (ferromagnetic in r²SCAN+rVV10, unlike the real metal; the moments lower that metal by about 10 meV per Pd atom) and solid Br₂.", "No moments survive from a start with parallel spins.", "The band gap is indirect, from the zone-boundary point k = (0.5, 0, 0) to the zone-boundary point k = (0.5, −0.5, 0). The least direct gap lies at the zone-boundary point k = (0.5, −0.5, 0). Here k is in the reciprocal axes of the conventional cell.", "In r²SCAN+rVV10, a gap as narrow as this crystal's is often half the real one, or less."]}, "run_times": {"relaxation_and_ground_state": ["The learned potential PET-MAD, first guess at the structure, which DFT may not use (17 atoms): 9 s on 4 vCPUs (Intel Xeon).", "r²SCAN+rVV10 single point, 3 runs (17 atoms): from 11 s (24 k-points, spin-polarised) to 14 s (96 k-points) on 16 vCPUs (AMD EPYC), summing to 37 s.", "r²SCAN+rVV10 relaxation (17 atoms, 36 k-points, 6 steps): 27 s on 16 vCPUs (AMD EPYC).", "r²SCAN+rVV10 single point with band energies, 3 runs (17 atoms, 48 k-points): from 12 s (bands at 15 k-points) to 24 s (bands at 155 k-points) on 16 vCPUs (AMD EPYC), summing to 54 s.", "Together these used 32 vCPU-minutes."]}}